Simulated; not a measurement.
{"formula": "AuTi2S4", "space_group": "Fd-3m", "property": "optical response and colour of a metal", "method": {"name": "r²SCAN", "program": "dft", "known_error": "In our tests on 21 metals, its reflectance near 633 nm missed the measured one by 4 percentage points in the median, but by 19 to 28 in copper, TiN and AuAl₂, and in an earlier test by 38 in VN."}, "notes": ["The spectrum is that of independent particles, without local fields or spin–orbit coupling. The free electrons' damping isn't calculated, but taken as 0.1 eV. The transitions between bands are smeared by 0.1 eV, and their lifetimes, which would smooth peaks and dips, are left out.", "A reflectance is a flat surface's at normal incidence, and the colour is that of its mirror reflection in daylight. They and ε are means over polarisations. The film is free-standing and has that mean ε, and the sunlight is AM1.5G. The sphere is far smaller than the wavelength, and a value for a range is a mean over photon energy.", "These are the figures of the magnetic order that is given, and can change much with that order. The plasma energy and colour can be far off if the moments are false.", "The lowest plasmon is taken as the first energy at which ε₁ rises through zero with an ε₂ under 2, or under 5 if that zero is sharp. The strongest peak of energy loss can lie far higher. Over 8 eV ε₁ often grazes zero, so the plasmon can be many eV wide, and another zero could have counted. Its energy hasn't been tested against measurement.", "The remaining notes are on the crystal's structure and ground state.", "Without a U, r²SCAN can turn an insulating sulfide or selenide with moments into a metal, as r²SCAN did GaV₄S₈ in our tests, though most such metals had no gap in HSE06 either."], "caution": "The crystal's structure or ground state is in some doubt; see the notes after the results.", "values": {"unscreened_plasma_energy_of_free_electrons_eV": 2.02, "lowest_plasmon_eV": 19.2, "interband_onset_eV": null, "reflectance_percent": {"450 nm": 40, "550 nm": 36, "633 nm": 38, "650 nm": 38}, "permittivity_at_633_nm": {"ε1": 7.2, "ε2": 11}, "interband_ε2": {"0.5 eV": 10, "0.75 eV": 17, "1 eV": 11, "1.25 eV": 9.1, "1.5 eV": 9.0, "2 eV": 11, "3 eV": 7.3, "5 eV": 8.6}, "colour_CIELAB": {"L*": 67, "a*": 2, "b*": -4, "C*": 4}, "sunlight_absorbed_by_an_opaque_piece_percent": 62, "daylight_through_a_10_nm_film_percent": 39, "absorption_of_a_small_sphere_in_water_um2_per_um3": {"400 to 700 nm": 17, "700 to 1350 nm": 6.5}, "mean_interband_ε2_from_800_to_2500_nm": 11}, "structure": {"origin_choice": 2, "cell": {"a": 10.26}, "sites": [["Au", "8a", 0.125, 0.125, 0.125], ["Ti", "16d", 0.5, 0.5, 0.5], ["S", "32e", 0.2607, 0.2607, 0.2607]], "relaxed_in": "r²SCAN", "starting_structure": "a guess, made by putting other elements into another crystal's structure, and relaxing or resizing it with learned potentials"}, "ground_state": {"method": "r²SCAN", "program": "dft", "energy_above_hull_meV_per_atom": 88, "magnetic_order": "ferromagnetic"}, "notes_on_the_results": {"notes": ["The mean ε₁ first rises through zero at 0.53 eV, but with an ε₂ of 12 that is too damped to count as a plasmon. The lowest zero that is sharp, or has little loss, is the plasmon at 19.20 eV.", "Up to 8 eV, the mean ε₂ of the transitions between bands has local peaks of 17 at 0.8 eV, 13 at 2.6 eV and 9.8 at 5.1 eV. It is already over 1 at 0.3 eV, the lowest energy that is looked at, so no onset is given. A clear window, in which it stays under 1 just above the plasmon, is looked for only where the plasmon lies under 5 eV.", "Between 0.5 and 5 eV, a small sphere of it in water absorbs with its most prominent peak at 3.05 eV, where its cross-section for each volume is 33 μm² per μm³ and ε is 1.1 + 6.5i. The sphere's plasmon needs ε₁ near −3.5 and a small ε₂.", "The remaining notes are on the crystal's structure and ground state.", "DFT often gives a metal weak moments that the real one lacks, so this one's may not be real."]}, "run_times": {"this_property": ["r²SCAN single point with independent-particle optics (14 atoms, 8×8×8 k-mesh, 167 bands, k·p interpolation between the k-points, spin-polarised): 44 s on 16 vCPUs (AMD EPYC)."]}}